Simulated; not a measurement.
{"formula": "Ba4MnTaO8", "space_group": "Cmmm", "property": "surface energy and band edges", "of": {"face": "(1 0 0)", "termination": "2 O, with Ba4MnTaO4 at 1.40 Å beneath it as cut"}, "method": {"name": "r²SCAN+U (U = 1.7 eV on Mn) on a slab", "program": "dft"}, "notes": ["The cut parts a slightly buckled plane of atoms, and a face that ends in the whole plane can have very different values.", "The cut breaks 21.0 Ba–O (2.79 to 2.91 Å) and 5.2 Mn–O (2.13 Å) bonds per nm², for the two new faces together.", "In the slab, the orbitals that have a U started from the crystal's own filling. The free atoms were slightly shaken. The outer ions' other fillings weren't searched, and one may lie lower.", "The slab is bare and stoichiometric. A learned potential (PET-OMat) chose its cut and starting positions, from which r²SCAN+U relaxed it.", "The values leave out spin–orbit coupling.", "The remaining notes are on the crystal's structure and ground state.", "In our tests on oxides, the gap in r²SCAN with a U missed measured ones by 0.5 eV on average, and was about as often too wide as too narrow.", "r²SCAN+U can choose the wrong magnetic order, or give one to a crystal that really has none."], "caution": "Some of these results are doubtful; see the notes after them.", "structure": {"cell": {"a": 5.821, "b": 13.144, "c": 5.808}, "sites": [["Ba", "4i", 0, 0.3541, 0], ["Ba", "4j", 0, 0.1431, 0.5], ["Mn", "2a", 0, 0, 0], ["Ta", "2c", 0.5, 0, 0.5], ["O", "4i", 0, 0.1477, 0], ["O", "4j", 0, 0.3464, 0.5], ["O", "8o", 0.2592, 0, 0.2582]], "relaxed_in": "r²SCAN+U (U = 1.7 eV on Mn)", "starting_structure": "a calculated one, made by putting other elements into a structure from the Materials Project or the Crystallography Open Database and relaxing it with the learned potential PET-OMat", "slab": {"atoms": 112, "thickness_A": 11.6, "surface_cell": {"a": 11.62, "b": 14.37, "gamma": 113.8}}}, "values": {"surface_energy_J_per_m2": null, "ionisation_energy_eV": null, "electron_affinity_eV": null}, "ground_state": {"method": "r²SCAN+U", "program": "dft", "energy_above_hull_meV_per_atom": 0, "magnetic_order": "antiferromagnetic"}, "notes_on_the_results": {"notes": ["The slab, or the cell that it's set against, may not have kept the crystal's state of spins and orbitals. So its figures are unreliable, and none is given as a value."], "on_the_method": {"known_error": "None applies, since it gives no value."}}, "run_times": {"this_property": ["The learned potential PET-OMat, first guess at the structure, which DFT may not use (28 atoms): 19 s on 4 vCPUs (Intel Xeon).", "The learned potential PET-OMat, screening and relaxations of candidate slabs, 5 runs: from 11 s (at most 96 atoms) to 5.2 min (at most 200 atoms, 6 faces) on 16 vCPUs (AMD EPYC), summing to 13 min.", "r²SCAN+U relaxation in a fixed cell, 8 runs (spin-polarised): from 48 s (28 atoms, 36 k-points, 5 steps) to 5.4 min (112 atoms, 4 k-points, cell with vacuum, 8 steps) on 16 vCPUs (AMD EPYC), summing to 14 min.", "r²SCAN+U single point, 10 runs (spin-polarised): from 15 s (28 atoms, 36 k-points) to 2.9 min (112 atoms, 4 k-points, cell with vacuum) on 16 vCPUs (AMD EPYC), summing to 10 min.", "r²SCAN+U single point with band energies, 3 runs (spin-polarised): from 11 s (28 atoms, 18 k-points, bands at 1 k-point) to 4.3 min (84 atoms, 9 k-points, bands at 20 k-points, cell with vacuum) on 16 vCPUs (AMD EPYC), summing to 8.4 min.", "HSE06 single point with band energies (28 atoms, 18 k-points, bands at 1 k-point, spin-polarised): 49 s on 16 vCPUs (AMD EPYC).", "HSE06 single point, 2 runs (56 atoms, 4 k-points, spin-polarised, cell with vacuum): 71 to 72 min each on 16 vCPUs (AMD EPYC).", "Together these used 51 vCPU-hours.", "These runs were for 3 cuts of its faces together."]}}